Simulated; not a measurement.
{"formula": "HfZn2Ge2", "space_group": "Cmcm", "property": "orbital make-up of the electronic states", "method": {"name": "r²SCAN, with Löwdin's projections of the states", "program": "our DFT code", "known_error": "In our tests on 61 crystals, our DFT code and VASP agreed within 0.05 eV on a centre and 1 point on a share nine times in ten, but another choice of orbitals often changes a share by 10 to 60% of itself, and typically moves a centre by 0.1 eV, or by 0.3 for an early metal's d and 0.7 for a metal's p."}, "notes": ["Our DFT code projects the states on free atoms' orbitals, made orthogonal by Löwdin's method, and our own script averages over energy, so counts and shares are approximate.", "A shell's centre is the mean energy of the middle 80% of its filled states, over all its element's atoms, and its marks are the means around their 10% and 90% points. Its count includes its share of the bonds, so a formally empty shell has one too.", "In our tests against measurement (in arXiv:1505.05245 and arXiv:2007.11150), r²SCAN put the d states of Zn and Cd 1.6 to 3.2 eV too high.", "Energies are from the Fermi level, and states are counted down to −17 eV. A shell may have gaps between its marks, so its centre is a mean and needn't be a level. Weight in a distant band can pull a mark far out, and the centre too.", "Densities of states are of both spins, and are converged to about 5%, except beside narrow peaks and in dips. Those at the Fermi level are averaged over about 0.1 eV, so beside a steep edge they take in its tail.", "The rest of the states lies in shells that aren't named, such as most elements' outer s, or in no orbital, as between the atoms. Most metals' empty p shells aren't projected on, so their neighbours' counts and shares take in part of that weight.", "These states are calculated without spin–orbit coupling, which would split Hf 5d."], "values": {"filled_shells": {"Hf 5d": {"electrons_per_atom": 3.4, "centre_eV": -3.24, "lower_mark_eV": -8.5, "upper_mark_eV": -1.0}, "Zn 3d": {"electrons_per_atom": 10.0, "centre_eV": -8.47, "lower_mark_eV": -9.1, "upper_mark_eV": -7.9}, "Ge 4s": {"electrons_per_atom": 1.4, "centre_eV": -9.28, "lower_mark_eV": -11.9, "upper_mark_eV": -4.3}, "Ge 4p": {"electrons_per_atom": 3.0, "centre_eV": -3.93, "lower_mark_eV": -8.7, "upper_mark_eV": -1.4}}, "states_at_the_fermi_level_per_eV_per_atom": 0.26, "mean_states_per_eV_per_atom_in_ranges_from_the_fermi_level": {"−1.5 to 0 eV": 0.24, "−0.3 to 0 eV": 0.2, "0 to 0.3 eV": 0.4, "0 to 1.5 eV": 0.43}, "shares_at_the_fermi_level_percent": {"Ge 4p": 34, "Hf 5d": 26, "Ge 4s": 7, "Zn 3d": 2, "the rest": 32}, "states_at_the_fermi_level_per_eV_per_atom_of_its_element": {"Hf 5d": 0.34, "Zn 3d": 0.012, "Ge 4s": 0.043, "Ge 4p": 0.22}}, "structure": {"cell": {"a": 3.787, "b": 22.762, "c": 3.785}, "sites": [["Hf", "4c", 0, 0.1557, 0.25], ["Zn", "4c", 0, 0.5432, 0.25], ["Zn", "4c", 0, 0.9579, 0.25], ["Ge", "4c", 0, 0.3766, 0.25], ["Ge", "4c", 0, 0.7501, 0.25]], "relaxed_in": "r²SCAN", "starting_structure": "a calculated one from the Alexandria database"}, "ground_state": {"method": "r²SCAN", "program": "our DFT code", "energy_above_hull_meV_per_atom": 27, "magnetic_order": "none"}, "notes_on_the_results": {"notes": ["Within 1.5 eV of the Fermi level the density of states, per eV and atom and averaged over about 0.1 eV, is highest (0.54) at +0.85 eV. Within 1.5 eV of the Fermi level it is lowest (0.12) at −0.55 eV."]}, "run_times": {"this_property": ["Our DFT code, r²SCAN single point with density of states (10 atoms, 900 k-points, 5,508-point k-mesh for the density of states): 56 s on 16 vCPUs (AMD EPYC)."]}}